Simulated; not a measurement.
{"formula": "NaPb2LaS4", "space_group": "I4/mmm", "property": "Bader charges", "method": {"name": "r²SCAN+rVV10, with Bader's analysis of the density", "program": "our DFT code", "known_error": "In our tests on over 100 crystals, our DFT code's and VASP's mean charges of an element differed by 0.01 e in the median, and by about 0.3 e at most, in perchlorates, where our DFT code's match a calculation with all the electrons."}, "notes": ["Sites are numbered by element in the order of the structure's list, and are given only where an element's atoms differ by 0.05 e or more.", "A Bader charge is not an oxidation state: in a salt it's usually smaller, and in an alloy it also counts how the atoms share the space.", "Our own script averages the atoms' charges, and gives any maximum of the density on a bond between two like atoms of a non-metal or metalloid to those atoms.", "The values leave out spin–orbit coupling.", "The remaining notes are on the crystal's structure and ground state.", "Without spin–orbit coupling, the gap in r²SCAN+rVV10 of a compound of Pb, Bi or Po can be far wider than the real one, as it is in PbTe and Bi₂Te₃.", "With spin–orbit coupling a gap in r²SCAN+rVV10 is usually too narrow, so it needn't be nearer the real one than the gap without."], "structure": {"cell": {"a": 5.87, "c": 11.856}, "sites": [["Na", "2a", 0, 0, 0], ["Pb", "4d", 0, 0.5, 0.25], ["La", "2b", 0, 0, 0.5], ["S", "4c", 0, 0.5, 0], ["S", "4e", 0, 0, 0.2567]], "relaxed_in": "r²SCAN+rVV10", "starting_structure": "a calculated one from the Alexandria database"}, "values": {"mean_charges_e": {"Na": 0.86, "Pb": 1.04, "La": 1.93, "S": -1.22}, "charges_of_unlike_sites_e": {"S1": -1.28, "S2": -1.15}, "mean_basin_volumes_Å3": {"Na": 9.6, "Pb": 24.0, "La": 21.5, "S": 31.3}}, "ground_state": {"method": "r²SCAN+rVV10", "program": "our DFT code", "energy_above_hull_meV_per_atom": 0, "magnetic_order": "none"}, "run_times": {"this_property": ["Our DFT code, r²SCAN+rVV10 single point with Bader charges (8 atoms, 200 k-points): 21 s on 4 vCPUs (Intel Xeon)."]}}